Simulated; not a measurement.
{"formula": "Fr2NbSCl5", "space_group": "I4mm", "property": "electric field gradients and quadrupole couplings", "method": {"name": "r²SCAN+rVV10", "program": "dft", "known_error": "In our tests on 74 crystals, 83 quadrupole couplings of various elements lay typically 10% from the measured ones, and within 25% four times in five, though small ones can be far off."}, "notes": ["The gradients are for atoms at rest. Vzz is the tensor's principal value of largest size. A coupling is the size of eQVzz/h, for the isotope's tabulated quadrupole moment Q (Stone, IAEA, INDC(NDS)-0833, 2021). A site's number counts its element's sites in the structure's order.", "We haven't compared a gradient at Fr with measurement, so the known error doesn't cover it.", "The values leave out spin–orbit coupling.", "The remaining notes are on the crystal's structure and ground state.", "Nearly all the compounds of Fr from which the hull is built are copies of like elements' compounds, so a missing competing phase is likelier than usual.", "The gap of a halide in r²SCAN+rVV10 is typically 25 to 35% too narrow, by our tests."], "values": {"sites": {"Fr": {"Vzz_1e21_V_per_m2": -5.76, "asymmetry": 0.07}, "Nb": {"Vzz_1e21_V_per_m2": -9.91, "asymmetry": 0.0, "isotope": "93Nb", "quadrupole_coupling_size_MHz": 76.7, "highest_NQR_line_MHz": 12.8}, "S": {"Vzz_1e21_V_per_m2": -6.86, "asymmetry": 0.0, "isotope": "33S", "quadrupole_coupling_size_MHz": 11.5, "highest_NQR_line_MHz": 5.75}, "Cl1": {"Vzz_1e21_V_per_m2": 6.4, "asymmetry": 0.0, "Vzz_axis": "along c (towards a neighbouring Nb)", "isotope": "35Cl", "quadrupole_coupling_size_MHz": 12.7, "highest_NQR_line_MHz": 6.33}, "Cl2": {"Vzz_1e21_V_per_m2": 8.71, "asymmetry": 0.5, "Vzz_axis": "towards a neighbouring Nb", "isotope": "35Cl", "quadrupole_coupling_size_MHz": 17.2, "highest_NQR_line_MHz": 8.96}}}, "structure": {"cell": {"a": 7.284, "c": 10.531}, "sites": [["Fr", "4b", 0, 0.5, 0], ["Nb", "2a", 0, 0, 0.2294], ["S", "2a", 0, 0, 0.021], ["Cl", "2a", 0, 0, 0.4767], ["Cl", "8c", 0.2339, 0.2339, 0.2525]], "relaxed_in": "r²SCAN+rVV10", "starting_structure": "a guess, made by putting other elements into another crystal's structure, with its cell estimated from like compounds, by learned potentials and a fit to DFT's volumes"}, "ground_state": {"method": "r²SCAN+rVV10", "program": "dft", "energy_above_hull_meV_per_atom": 0, "magnetic_order": "none"}, "notes_on_the_results": {"notes": ["By Löwdin's projections, Cl1's p orbital along the axis of Vzz holds 1.79 electrons, and the two across it 1.91 each on average; Cl2's p orbital along the axis of Vzz holds 1.72 electrons, and the two across it 1.87 each on average. These counts move charge from anions to cations, so they compare only between sites with like neighbours, and to about 0.03 electron. In our tests an imbalance of under 0.2 electron followed the gradient poorly."]}, "run_times": {"this_property": ["r²SCAN+rVV10 single point with electric field gradients (9 atoms, 5×5×5 k-mesh): 39 s on 4 vCPUs (Intel Xeon).", "r²SCAN+rVV10 single point (9 atoms, 5×5×5 k-mesh): 53 s on 4 vCPUs (Intel Xeon).", "Together these used 6.1 vCPU-minutes."]}}